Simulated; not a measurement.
{"formula": "CuV2Se4", "space_group": "Fd-3m", "property": "electric field gradients and quadrupole couplings", "method": {"name": "r²SCAN", "program": "dft", "known_error": "In our tests on 74 crystals, none a known magnet or with a U, 83 quadrupole couplings lay typically 10% from the measured ones, but small ones can be far off, and in four salts with nearly degenerate d orbitals Fe's Mössbauer splittings were mostly 1.6 to 3 times too large."}, "notes": ["The gradients are for atoms at rest. Vzz is the tensor's principal value of largest size. A coupling is the size of eQVzz/h, for the isotope's tabulated quadrupole moment Q (Stone, IAEA, INDC(NDS)-0833, 2021).", "The gradients are those of the magnetic state, whose order, uneven filling of the orbitals or slight distortion can give a site a gradient or an asymmetry that the structure's symmetry forbids. Where it makes a site's atoms differ, the largest is given. An NQR line leaves out the hyperfine field of that order, which would split it.", "The remaining notes are on the crystal's structure and ground state.", "Without a U, r²SCAN can turn an insulating sulfide or selenide with moments into a metal, as r²SCAN did GaV₄S₈ in our tests, though most such metals had no gap in HSE06 either.", "r²SCAN can give a metal moments that are too large, or that the real one lacks, and can choose the wrong order."], "caution": "Some of these results are doubtful; see the notes after them.", "structure": {"origin_choice": 2, "cell": {"a": 10.407}, "sites": [["Cu", "8a", 0.125, 0.125, 0.125], ["V", "16d", 0.5, 0.5, 0.5], ["Se", "32e", 0.2558, 0.2558, 0.2558]], "relaxed_in": "r²SCAN", "starting_structure": "a calculated one from the Alexandria database"}, "values": {"sites": {"Cu": {"Vzz_1e21_V_per_m2": -0.43, "asymmetry": 0.0, "isotope": "63Cu", "quadrupole_coupling_size_MHz": 2.29, "highest_NQR_line_MHz": 1.14}, "V": {"Vzz_1e21_V_per_m2": -3.45, "asymmetry": 0.26, "Vzz_axis": "towards a neighbouring Se", "isotope": "51V", "quadrupole_coupling_size_MHz": 4.34, "highest_NQR_line_MHz": 0.923}, "Se": {"Vzz_1e21_V_per_m2": 3.04, "asymmetry": 0.94}}}, "ground_state": {"method": "r²SCAN", "program": "dft", "energy_above_hull_meV_per_atom": 52, "magnetic_order": "ferromagnetic"}, "notes_on_the_results": {"notes": ["By Löwdin's projections, V's d orbitals hold 3.69 electrons, and dxy + dx²−y² − (dxz + dyz)/2 − dz² is −0.26, with z along the axis of Vzz. These counts move charge from anions to cations, so they compare only between sites with like neighbours, and to about 0.03 electron. A positive imbalance makes Vzz more positive, but uneven p orbitals, which aren't counted, often outweigh it.", "At Cu and Se, a coarser mesh of k-points may change the gradient by up to a quarter, or by 0.04 × 10²¹ V/m² where it is small.", "Where the asymmetry is near 1, Vzz's sign and axis say little.", "The remaining notes are on the crystal's structure and ground state.", "A distortion to a lower symmetry strains the crystal by up to 2.1% and shifts atoms by up to 0.05 Å, which is averaged out in the structure that is given."]}, "run_times": {"this_property": ["r²SCAN single point with electric field gradients, 2 runs (14 atoms, spin-polarised): 60 s (7×7×7 k-mesh) and 4.2 min (9×9×9 k-mesh) on 16 vCPUs (Intel Xeon).", "r²SCAN single point (14 atoms, 7×7×7 k-mesh, spin-polarised): 36 s on 16 vCPUs (Intel Xeon).", "Together these used 93 vCPU-minutes."]}}